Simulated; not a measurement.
{"formula": "Ta4AlC3", "space_group": "P6_3/mmc", "property": "relaxed structure and ground state", "method": {"name": "OFR2", "program": "VASP 6.6.1", "in_general": "The crystal is relaxed with density functional theory in VASP, a plane-wave PAW code, using OFR2, a meta-GGA functional that takes the density's Laplacian in place of the orbitals' kinetic energy, with spin. DFT starts from a learned potential's guess (PET-MAD or PET-OMat) where that lies near the starting structure, and from the starting structure too where the guess goes far. A few collinear magnetic orders are tried wherever a moment survives, and the relaxation keeps the starting symmetry unless such an order lowers it. All this is at 0 K, for perfectly ordered crystals, without zero-point energy, spin–orbit coupling, a Hubbard U or long-range dispersion forces. VASP gives the energies, forces and stresses, and our own optimiser moves the atoms and the cell, with the stress corrected for the finite cutoff. In our tests 14 of 17 magnets with up to four atoms gave a result, for 4 to 38 core-hours each, and most larger ones hadn't after three hours on 16 CPUs. Its stress missed its energy's slope by enough to move the volumes of elemental H, Mn and Fe by 4 to 5%, and its forces on Zr were noisy by up to 0.08 eV/Å. Two elements that it doesn't take here converged in it to energies that seem too low by over 0.1 eV per atom, and a compound could do the same.", "caveats": ["In our tests this functional took one or more elements, which it isn't run on, to energies that seem too low by over 0.1 eV per atom. A compound could do the same.", "Two forms have this group. This is β, with some Ta in trigonal prisms of C, and α is calculated apart."]}, "structure": {"cell": {"a": 3.082, "c": 24.6}, "sites": [["Ta", "4f", "1/3", "2/3", 0.0548], ["Ta", "4f", "1/3", "2/3", 0.6597], ["Al", "2c", "1/3", "2/3", 0.25], ["C", "2a", 0, 0, 0], ["C", "4e", 0, 0, 0.1105]], "relaxed_in": "OFR2", "starting_structure": "a calculated one from the Materials Project", "before_relaxation": {"space_group": "P6_3/mmc", "cell": {"a": 3.108, "c": 24.682}, "sites": [["Ta", "4f", "1/3", "2/3", 0.0546], ["Ta", "4f", "1/3", "2/3", 0.6592], ["Al", "2c", "1/3", "2/3", 0.25], ["C", "2a", 0, 0, 0], ["C", "4e", 0, 0, 0.1103]]}}, "values": {"volume_Å3_per_atom": 12.65, "density_g_per_cm3": 12.91, "formation_energy_eV_per_atom": -0.575, "band_gap_eV": 0.0, "magnetic_order": "none"}, "notes_on_the_results": {"notes": ["Relaxed Ta₄AlC₃: space group P6_3/mmc, 16 atoms in the primitive cell, 12.65 Å³ per atom, 12.91 g/cm³", "Neighbours: Ta1 has 6 C (3 at 2.23 and 3 at 2.24 Å) and 12 Ta (6 at 3.08, 3 at 3.13 and 3 at 3.23 Å) [TaC₆ trigonal prism]. Ta2 has 3 C at 2.15 Å, 3 Al at 2.85 Å and 9 Ta (6 at 3.08 and 3 at 3.13 Å). Al has 6 Ta at 2.85 Å and 6 Al at 3.08 Å [anticuboctahedron]. C1 has 6 Ta at 2.23 Å. C2 has 6 Ta (3 at 2.15 and 3 at 2.24 Å).", "Formation energy: −0.575 eV per atom, from bcc Ta (space group Im-3m), fcc Al (space group Fm-3m) and graphite (space group P6_3/mmc).", "Magnetism: no moments. No lower state came from starting with parallel spins.", "Band gap (OFR2): none, so it is a metal. Its electrons could fill whole bands, but these overlap the next by at least 1.62 eV. The density of states at the Fermi level, averaged over about 0.1 eV, is 0.27 per eV per atom."]}, "run_times": {"this_calculation": ["The learned potential PET-MAD, first guess at the structure, which DFT may not use (16 atoms): 8 s on 4 vCPUs (AMD EPYC).", "VASP, OFR2 single point, 3 runs (16 atoms, light settings): from 4.6 min (200 k-points) to 14 min (200 k-points, spin-polarised) on 4 vCPUs (AMD EPYC), summing to 24 min.", "VASP, OFR2 single point (16 atoms, 338 k-points): 6.0 min on 16 vCPUs (AMD EPYC).", "The learned potential PET-OMat, finite-difference Hessian to precondition DFT's relaxation, 2 runs (16 atoms): 8 to 12 s each on 4 vCPUs (AMD EPYC).", "VASP, OFR2 relaxation, 2 runs (16 atoms, 4 steps): 8.9 min (338 k-points) and 21 min (200 k-points) on 16 vCPUs.", "VASP, OFR2 single point with band energies (16 atoms, 338 k-points, bands at 90 k-points): 5.4 min on 16 vCPUs (Intel Xeon).", "Together these used 13 vCPU-hours."]}}